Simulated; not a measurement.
{"formula": "CsCoRuCl6", "space_group": "C2", "property": "magnetic ground state among collinear orders", "method": {"name": "r²SCAN+U+rVV10 (U = 2.3 eV on Co)", "program": "dft", "known_error": "On oxides and halides with a U in our tests, it told rightly whether a magnet has a net moment or is an antiferromagnet in 158 of 184, missed measured ordered moments by 0.3 μB on average, and gave an order to 10 of 11 that really have none. Its competing phases and elements may have used any of our builds. Put on one zero, their energies agreed within 0.13 meV per atom in nine of ten, but about one magnetic run in fifty ended in another state."}, "notes": ["The moments are spins alone, and a site's is that within a sphere whose radius is about 0.4 of its atom's shortest bond. That holds only a third to three quarters of a 4d or 5d ion's spin.", "A label such as Cl3 counts that element's sites, in the structure's order.", "The crystal's structure is within 0.1 Å of space group P312.", "With a U, an order of the d orbitals can distort a crystal far more than it really does."], "caution": "Some of these results are doubtful; see the notes after them.", "values": {"magnetic_order": "antiferromagnetic", "kind_of_order_is_decided_in_this_method": false, "net_moment_μB_per_formula_unit": 0.0, "site_moments_μB": {"Co": [2.67, -2.67], "Ru": [0.71, -0.71], "Cl3": [0.03, -0.03], "Cl2": [0.06, -0.06]}, "list_of_orders": [{"order": "the ground state's order (spins opposed in none of the Co–Ru pairs at 3.57 Å, all at 3.60 Å and all of the Co–Co pairs at 7.84 Å)", "energy_meV_per_magnetic_atom": -2.6}, {"order": "spins opposed in none of the Co–Ru pairs at 3.57 Å, all at 3.60 Å and none of the Co–Co pairs at 7.84 Å", "energy_meV_per_magnetic_atom": -2.6}, {"order": "spins opposed in half of the Co–Ru pairs at 3.57 Å, all at 3.60 Å and none of the Co–Co pairs at 7.84 Å", "energy_meV_per_magnetic_atom": -2.1}, {"order": "Co opposed to Ru (spins opposed in all of the Co–Ru pairs at 3.57 Å, all at 3.60 Å and none of the Co–Co pairs at 7.84 Å)", "energy_meV_per_magnetic_atom": -1.7}, {"order": "parallel spins", "energy_meV_per_magnetic_atom": 0}]}, "structure": {"cell": {"a": 6.208, "b": 10.734, "c": 7.843, "beta": 90.43}, "sites": [["Cs", "2a", 0, 0, 0], ["Co", "2b", 0, 0.6695, 0.5], ["Ru", "2b", 0, 0.3339, 0.5], ["Cl", "4c", 0.1301, 0.4979, 0.6767], ["Cl", "4c", 0.1732, 0.1872, 0.6748], ["Cl", "4c", 0.1865, 0.8233, 0.6732]], "relaxed_in": "r²SCAN+U+rVV10 (U = 2.3 eV on Co)", "starting_structure": "a calculated one from the Alexandria database"}, "ground_state": {"method": "r²SCAN+U+rVV10", "program": "dft", "energy_above_hull_meV_per_atom": 57}, "notes_on_the_results": {"notes": ["By their coarse meshes of k-points, the list's energies can be several meV off.", "The crystal's relaxation began in space group P312 with 9 atoms in the primitive cell, and didn't keep that symmetry.", "The magnetic order is undecided, since the lowest states are too close to rank with confidence. One of them has a net moment of 2.0 μB per formula unit, and the values are for another. Spins are parallel out to 3.57 Å, and opposed in all of the Co–Ru pairs at 3.60 Å.", "This is the lowest state found from 13 collinear starts. The list's distances and energies, per Co or Ru atom, are from rougher runs with fewer k-points, on the structure relaxed from parallel spins. With the full k-points, and relaxed only where that promised a gain, this state lies 2.6 meV per Co or Ru atom below parallel spins. Relaxing this order promised next to no gain, so its structure is the one to which the parallel start relaxed. The gap depends on the order: in r²SCAN+U+rVV10 and on the same k-points, another state, with a net moment of 2.0 μB per formula unit, has a gap that is 0.12 eV narrower. The list leaves out further states, from −2.1 up.", "The electrons with a U may settle in several states, and this is the lowest that a search found in this cell. The orbitals with a U have less symmetry than the starting structure, and the atoms were free to follow. A run that starts from free atoms' orbitals, with high parallel spins, ends instead in a metal. That lies 84 meV per atom above the lowest state that a search of the orbitals finds, with both on a starting guess that a learned potential had relaxed and DFT hadn't.", "The crystal has moments on Ru, which has no U, and in our tests on such compounds the gap in r²SCAN+U+rVV10 was typically a third of HSE06's.", "The ground state leaves out spin–orbit coupling, which is strong on Ru, and can change or remove the moments, and with them the order and any gap."]}}